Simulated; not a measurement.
{"formula": "HfTi2AuC", "space_group": "P4/mmm", "property": "electric field gradients and quadrupole couplings", "method": {"name": "r²SCAN", "program": "dft", "known_error": "These runs use's own PAW data, which differ from the ground state's."}, "notes": ["The gradients are for atoms at rest. Vzz is the tensor's principal value of largest size. A coupling is the size of eQVzz/h, for the isotope's tabulated quadrupole moment Q (Stone, IAEA, INDC(NDS)-0833, 2021).", "Spin–orbit coupling is left out, which can move the gradients at and beside Hf and Au. In our tests it moved some heavy elements' by next to nothing, and Bi's in Bi₂Se₃ by over half."], "caution": "Some of these results are doubtful; see the notes after them.", "structure": {"cell": {"a": 4.185, "c": 4.421}, "sites": [["Hf", "1a", 0, 0, 0], ["Ti", "2e", 0, 0.5, 0.5], ["Au", "1c", 0.5, 0.5, 0], ["C", "1b", 0, 0, 0.5]], "relaxed_in": "r²SCAN", "starting_structure": "a calculated one from the Alexandria database"}, "values": {"sites": {"Hf": {"Vzz_1e21_V_per_m2": -44.6, "asymmetry": 0.0, "isotope": "177Hf", "quadrupole_coupling_size_MHz": 3634, "highest_NQR_line_MHz": 779}, "Ti": {"Vzz_1e21_V_per_m2": -12.7, "asymmetry": 0.01, "isotope": "49Ti", "quadrupole_coupling_size_MHz": 75.8, "highest_NQR_line_MHz": 16.2}, "Au": {"Vzz_1e21_V_per_m2": 2.33, "asymmetry": 0.0, "Vzz_axis": "along c", "isotope": "197Au", "quadrupole_coupling_size_MHz": 30.9, "highest_NQR_line_MHz": 15.4}, "C": {"Vzz_1e21_V_per_m2": 0.18, "asymmetry": 0.0}}}, "ground_state": {"method": "r²SCAN", "program": "dft", "energy_above_hull_meV_per_atom": 33, "magnetic_order": "none"}, "notes_on_the_results": {"notes": ["By Löwdin's projections in the DFT code, Au's d orbitals hold 9.48 electrons, and dxy + dx²−y² − (dxz + dyz)/2 − dz² is −0.04, with z along the axis of Vzz. These counts move charge from anions to cations, so they compare only between sites with like neighbours, and to about 0.03 electron. A positive imbalance makes Vzz more positive, but uneven p orbitals, which aren't counted, often outweigh it.", "The gradient at Au is less sure than the known error says. Those of linear gold(I) were 11 to 38% too small, and those of square-planar gold(III) up to 1.9 mm/s off, most of all where the measured one is near zero.", "At Hf, Ti and C, a coarser mesh of k-points may change the gradient by up to a quarter, or by 0.04 × 10²¹ V/m² where it is small."]}, "run_times": {"this_property": ["r²SCAN single point with electric field gradients (5 atoms, 5,096 k-points): 79 s on 4 vCPUs (Intel Xeon).", "r²SCAN single point with electric field gradients on a coarser k-mesh as a check (5 atoms, 2,420 k-points): 17 s on 4 vCPUs (Intel Xeon).", "r²SCAN single point (5 atoms, 1,134 k-points): 14 s on 4 vCPUs (AMD EPYC).", "Together these used 7.3 vCPU-minutes."]}}